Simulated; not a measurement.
{"series": "F, at the vacancy that O222 leaves in a stack of amorphous HfO₂ on amorphous SiO₂, and in stacks of the same bonding, by the share of Zr among Hf and Zr", "what_changes": "the share of Zr among Hf and Zr", "about": "These values are gathered from the members' own records, and the series may have further members that aren't given here. A pair of members is compared in the methods that have both. The methods disagree on it if two put it in opposite orders, each by more than any stated margin, and it's otherwise too close to tell if one is within that margin. Signs are counted likewise. A percentage is null where the mean size is within the margin. Agreement between methods doesn't show that they're right.", "quantities": [{"quantity": "the binding energy against the free atoms or radicals, in eV, with the Fermi level at mid-gap in the material that each member names", "methods_and_checks": [{"for": ["0%: a vacancy of O, with amorphous HfO₂"], "about": "Plane-wave PAW DFT, with waves that fade out about a cutoff of 510 eV and end at 561, the one k-point (¼, ¼, ¼) and 0.01 eV of Gaussian smearing. The meta-GGA r²SCAN and the screened hybrid HSE06 each relaxed all the atoms, at a fixed lattice. The learned potential PET-MAD proposed the forms. Each defect is in its lowest held charge, and a group such as OH is whole unless a note says otherwise. A layer's band edges are calculated apart, in the same functional on a k-mesh, and lined up by the potential at its inner atoms. They are the bulk material's, and lack a thin layer's confinement, though a monolayer's are those of the lone sheet. A crystal's have r²SCAN's shift from spin–orbit coupling, which nothing else has, and a glass's lie in the tails of its bands. Against 10 measured activation energies of H₂'s reaction with dangling bonds and of the H's loss, with zero-point terms, HSE06 was 0.35 eV off on average (16% of their size). That missed our marks, but beat predicting no change between like cases. The others' mean misses were: HISS 0.36 eV (17%), r²SCAN 0.39 eV (18%). At the Si and Ge of a channel, its barriers counted from H₂ in the gas were on average 0.33 eV too low (21%), and its energies to free an H atom 0.48 eV too high (18%). Some of the measured barriers count from H₂ dissolved in the oxide, which could move that first error by 0.1 eV (6%) either way. Those are all in Si, SiGe, SiC or SiO₂, and no other material's, passivant's or step's energy was checked. r²SCAN's anharmonic X–H stretches were on average 2.6% from 12 measured ones, some of them on free surfaces. That failed our check, as it did no better between like cases than predicting no change. Against 10 measured levels of dangling bonds at Si and SiC under SiO₂, HSE06 was 0.58 eV off on average (28% of the gap). That failed our check, as it did no better between like cases than predicting no change. On Si its +1/0 levels were on average 0.31 eV too low (28%), and its 0/−1 levels 0.13 eV too high (12%). On SiC those of a C adatom over a second-layer C, which may not be the measured centre, were 2.01 eV too high (62%). Against 46 measured levels of main-group defects in bulk crystals, placed in the middle of such stacks' channels, HSE06 gave a value for 43, and was 0.13 eV off on average (7% of the gap). That missed our marks, but beat predicting no change between like cases. Against 24 measured levels of transition metals placed likewise, HSE06 was 0.18 eV off on average (13% of the gap). That passed our check. Against 9 measured levels in insulators, which are less surely assigned, HSE06 gave a value for 7, and was 0.54 eV off on average (8% of the insulator's calculated gap), mostly too low. That missed our marks, but beat predicting no change between like cases. Against 36 measured valence offsets at insulators, HSE06 was 0.73 eV off on average (36% of their size), mostly too low. That missed our marks, but beat predicting no change between like cases. HSE06's isotropic hyperfine couplings were a median of 22% from 9 measured ones. That missed our marks, but beat predicting no change between like cases. For amorphous HfO₂ on amorphous SiO₂, the HSE06 barrier for holes from amorphous HfO₂ into amorphous SiO₂, as a mean over its interfaces, is 0.37 eV (36%) under the median of 2 laboratories' measurements."}, {"for": ["50%: a vacancy of O, with amorphous Hf₀.₅Zr₀.₅O₂", "100%: a vacancy of O, with amorphous ZrO₂"], "about": "Plane-wave PAW DFT, with waves that fade out about a cutoff of 510 eV and end at 561, the one k-point (¼, ¼, ¼) and 0.01 eV of Gaussian smearing. The meta-GGA r²SCAN and the screened hybrid HSE06 each relaxed all the atoms, at a fixed lattice. The learned potential PET-MAD proposed the forms. Each defect is in its lowest held charge, and a group such as OH is whole unless a note says otherwise. A layer's band edges are calculated apart, in the same functional on a k-mesh, and lined up by the potential at its inner atoms. They are the bulk material's, and lack a thin layer's confinement, though a monolayer's are those of the lone sheet. A crystal's have r²SCAN's shift from spin–orbit coupling, which nothing else has, and a glass's lie in the tails of its bands. Against 10 measured activation energies of H₂'s reaction with dangling bonds and of the H's loss, with zero-point terms, HSE06 was 0.35 eV off on average (16% of their size). That missed our marks, but beat predicting no change between like cases. The others' mean misses were: HISS 0.36 eV (17%), r²SCAN 0.39 eV (18%). At the Si and Ge of a channel, its barriers counted from H₂ in the gas were on average 0.33 eV too low (21%), and its energies to free an H atom 0.48 eV too high (18%). Some of the measured barriers count from H₂ dissolved in the oxide, which could move that first error by 0.1 eV (6%) either way. Those are all in Si, SiGe, SiC or SiO₂, and no other material's, passivant's or step's energy was checked. r²SCAN's anharmonic X–H stretches were on average 2.6% from 12 measured ones, some of them on free surfaces. That failed our check, as it did no better between like cases than predicting no change. Against 10 measured levels of dangling bonds at Si and SiC under SiO₂, HSE06 was 0.58 eV off on average (28% of the gap). That failed our check, as it did no better between like cases than predicting no change. On Si its +1/0 levels were on average 0.31 eV too low (28%), and its 0/−1 levels 0.13 eV too high (12%). On SiC those of a C adatom over a second-layer C, which may not be the measured centre, were 2.01 eV too high (62%). Against 46 measured levels of main-group defects in bulk crystals, placed in the middle of such stacks' channels, HSE06 gave a value for 43, and was 0.13 eV off on average (7% of the gap). That missed our marks, but beat predicting no change between like cases. Against 24 measured levels of transition metals placed likewise, HSE06 was 0.18 eV off on average (13% of the gap). That passed our check. Against 9 measured levels in insulators, which are less surely assigned, HSE06 gave a value for 7, and was 0.54 eV off on average (8% of the insulator's calculated gap), mostly too low. That missed our marks, but beat predicting no change between like cases. Against 36 measured valence offsets at insulators, HSE06 was 0.73 eV off on average (36% of their size), mostly too low. That missed our marks, but beat predicting no change between like cases. HSE06's isotropic hyperfine couplings were a median of 22% from 9 measured ones. That missed our marks, but beat predicting no change between like cases."}], "members": [{"member": "0%: a vacancy of O, with amorphous HfO₂", "note": "At mid-gap HSE06 has the charge +2 when bare, and +1 with the passivant. Bare: In r²SCAN charge +2 lies 0.79 eV lower, by its relaxation alone, once the defect has moved to a site nearby, which isn't counted here. With the passivant: In charge +1 the atoms ended in different forms in HSE06 and r²SCAN, so part of their difference is one of structure. With the passivant: In HSE06's charge +1 the stack has rebonded well beyond the defect, and an atom over 5 Å away has moved by over 1 Å. Its energy and levels include that rearrangement.", "HSE06": 5.62, "HISS": 5.74, "r²SCAN": 6.2}, {"member": "50%: a vacancy of O, with amorphous Hf₀.₅Zr₀.₅O₂", "note": "At mid-gap HSE06 has the charge +2 when bare, and +1 with the passivant. Bare: In r²SCAN charge +2 lies 0.85 eV lower, by its relaxation alone, once the defect has moved to a site nearby, which isn't counted here.", "HSE06": 5.29, "HISS": 5.43, "r²SCAN": 5.92}, {"member": "100%: a vacancy of O, with amorphous ZrO₂", "note": "At mid-gap HSE06 has the charge +2 when bare, and +1 with the passivant. Bare: In HSE06's charge +2 every held start rebonded, so that the defect left the site at which it was made, or spread into the glass. A level to a charge that stayed includes that rearrangement, which needn't be undone when the carrier returns. With the passivant: In HSE06's charge +1 the stack has rebonded well beyond the defect, and an atom over 5 Å away has moved by over 1 Å. Its energy and levels include that rearrangement.", "HSE06": 4.53, "HISS": 4.5, "r²SCAN": 5.02}], "agreement": {"margin": 0.05, "all methods": {"on_each_member's_sign": {"agree": 3, "disagree": 0}, "on_each_pair's_order": {"agree": 3, "disagree": 0}}, "HISS against HSE06": {"on_each_member's_sign": {"agree": 3, "disagree": 0}, "on_each_pair's_order": {"agree": 3, "disagree": 0}, "mean_difference": 0.0767, "mean_absolute_difference_as_percent_of_the_mean_size": 1.9, "mean_absolute_difference_in_changes_between_members_as_percent_of_their_mean_size": 15.6}, "r²SCAN against HSE06": {"on_each_member's_sign": {"agree": 3, "disagree": 0}, "on_each_pair's_order": {"agree": 3, "disagree": 0}, "mean_difference": 0.567, "mean_absolute_difference_as_percent_of_the_mean_size": 11.0, "mean_absolute_difference_in_changes_between_members_as_percent_of_their_mean_size": 12.8}}}, {"quantity": "the energy that passivation takes up, in eV, with atoms exchanged with their elements and the Fermi level at mid-gap in the material that each member names", "methods_and_checks": [{"for": ["0%: a vacancy of O, with amorphous HfO₂"], "about": "Plane-wave PAW DFT, with waves that fade out about a cutoff of 510 eV and end at 561, the one k-point (¼, ¼, ¼) and 0.01 eV of Gaussian smearing. The meta-GGA r²SCAN and the screened hybrid HSE06 each relaxed all the atoms, at a fixed lattice. The learned potential PET-MAD proposed the forms. Each defect is in its lowest held charge, and a group such as OH is whole unless a note says otherwise. A layer's band edges are calculated apart, in the same functional on a k-mesh, and lined up by the potential at its inner atoms. They are the bulk material's, and lack a thin layer's confinement, though a monolayer's are those of the lone sheet. A crystal's have r²SCAN's shift from spin–orbit coupling, which nothing else has, and a glass's lie in the tails of its bands. Against 10 measured activation energies of H₂'s reaction with dangling bonds and of the H's loss, with zero-point terms, HSE06 was 0.35 eV off on average (16% of their size). That missed our marks, but beat predicting no change between like cases. The others' mean misses were: HISS 0.36 eV (17%), r²SCAN 0.39 eV (18%). At the Si and Ge of a channel, its barriers counted from H₂ in the gas were on average 0.33 eV too low (21%), and its energies to free an H atom 0.48 eV too high (18%). Some of the measured barriers count from H₂ dissolved in the oxide, which could move that first error by 0.1 eV (6%) either way. Those are all in Si, SiGe, SiC or SiO₂, and no other material's, passivant's or step's energy was checked. r²SCAN's anharmonic X–H stretches were on average 2.6% from 12 measured ones, some of them on free surfaces. That failed our check, as it did no better between like cases than predicting no change. Against 10 measured levels of dangling bonds at Si and SiC under SiO₂, HSE06 was 0.58 eV off on average (28% of the gap). That failed our check, as it did no better between like cases than predicting no change. On Si its +1/0 levels were on average 0.31 eV too low (28%), and its 0/−1 levels 0.13 eV too high (12%). On SiC those of a C adatom over a second-layer C, which may not be the measured centre, were 2.01 eV too high (62%). Against 46 measured levels of main-group defects in bulk crystals, placed in the middle of such stacks' channels, HSE06 gave a value for 43, and was 0.13 eV off on average (7% of the gap). That missed our marks, but beat predicting no change between like cases. Against 24 measured levels of transition metals placed likewise, HSE06 was 0.18 eV off on average (13% of the gap). That passed our check. Against 9 measured levels in insulators, which are less surely assigned, HSE06 gave a value for 7, and was 0.54 eV off on average (8% of the insulator's calculated gap), mostly too low. That missed our marks, but beat predicting no change between like cases. Against 36 measured valence offsets at insulators, HSE06 was 0.73 eV off on average (36% of their size), mostly too low. That missed our marks, but beat predicting no change between like cases. HSE06's isotropic hyperfine couplings were a median of 22% from 9 measured ones. That missed our marks, but beat predicting no change between like cases. For amorphous HfO₂ on amorphous SiO₂, the HSE06 barrier for holes from amorphous HfO₂ into amorphous SiO₂, as a mean over its interfaces, is 0.37 eV (36%) under the median of 2 laboratories' measurements."}, {"for": ["50%: a vacancy of O, with amorphous Hf₀.₅Zr₀.₅O₂", "100%: a vacancy of O, with amorphous ZrO₂"], "about": "Plane-wave PAW DFT, with waves that fade out about a cutoff of 510 eV and end at 561, the one k-point (¼, ¼, ¼) and 0.01 eV of Gaussian smearing. The meta-GGA r²SCAN and the screened hybrid HSE06 each relaxed all the atoms, at a fixed lattice. The learned potential PET-MAD proposed the forms. Each defect is in its lowest held charge, and a group such as OH is whole unless a note says otherwise. A layer's band edges are calculated apart, in the same functional on a k-mesh, and lined up by the potential at its inner atoms. They are the bulk material's, and lack a thin layer's confinement, though a monolayer's are those of the lone sheet. A crystal's have r²SCAN's shift from spin–orbit coupling, which nothing else has, and a glass's lie in the tails of its bands. Against 10 measured activation energies of H₂'s reaction with dangling bonds and of the H's loss, with zero-point terms, HSE06 was 0.35 eV off on average (16% of their size). That missed our marks, but beat predicting no change between like cases. The others' mean misses were: HISS 0.36 eV (17%), r²SCAN 0.39 eV (18%). At the Si and Ge of a channel, its barriers counted from H₂ in the gas were on average 0.33 eV too low (21%), and its energies to free an H atom 0.48 eV too high (18%). Some of the measured barriers count from H₂ dissolved in the oxide, which could move that first error by 0.1 eV (6%) either way. Those are all in Si, SiGe, SiC or SiO₂, and no other material's, passivant's or step's energy was checked. r²SCAN's anharmonic X–H stretches were on average 2.6% from 12 measured ones, some of them on free surfaces. That failed our check, as it did no better between like cases than predicting no change. Against 10 measured levels of dangling bonds at Si and SiC under SiO₂, HSE06 was 0.58 eV off on average (28% of the gap). That failed our check, as it did no better between like cases than predicting no change. On Si its +1/0 levels were on average 0.31 eV too low (28%), and its 0/−1 levels 0.13 eV too high (12%). On SiC those of a C adatom over a second-layer C, which may not be the measured centre, were 2.01 eV too high (62%). Against 46 measured levels of main-group defects in bulk crystals, placed in the middle of such stacks' channels, HSE06 gave a value for 43, and was 0.13 eV off on average (7% of the gap). That missed our marks, but beat predicting no change between like cases. Against 24 measured levels of transition metals placed likewise, HSE06 was 0.18 eV off on average (13% of the gap). That passed our check. Against 9 measured levels in insulators, which are less surely assigned, HSE06 gave a value for 7, and was 0.54 eV off on average (8% of the insulator's calculated gap), mostly too low. That missed our marks, but beat predicting no change between like cases. Against 36 measured valence offsets at insulators, HSE06 was 0.73 eV off on average (36% of their size), mostly too low. That missed our marks, but beat predicting no change between like cases. HSE06's isotropic hyperfine couplings were a median of 22% from 9 measured ones. That missed our marks, but beat predicting no change between like cases."}], "members": [{"member": "0%: a vacancy of O, with amorphous HfO₂", "note": "At mid-gap HSE06 has the charge +2 when bare, and +1 with the passivant. Bare: In r²SCAN charge +2 lies 0.79 eV lower, by its relaxation alone, once the defect has moved to a site nearby, which isn't counted here. With the passivant: In charge +1 the atoms ended in different forms in HSE06 and r²SCAN, so part of their difference is one of structure. With the passivant: In HSE06's charge +1 the stack has rebonded well beyond the defect, and an atom over 5 Å away has moved by over 1 Å. Its energy and levels include that rearrangement.", "r²SCAN": -5.35}, {"member": "50%: a vacancy of O, with amorphous Hf₀.₅Zr₀.₅O₂", "note": "At mid-gap HSE06 has the charge +2 when bare, and +1 with the passivant. Bare: In r²SCAN charge +2 lies 0.85 eV lower, by its relaxation alone, once the defect has moved to a site nearby, which isn't counted here.", "HSE06": -4.51, "HISS": -4.78, "r²SCAN": -5.07}, {"member": "100%: a vacancy of O, with amorphous ZrO₂", "note": "At mid-gap HSE06 has the charge +2 when bare, and +1 with the passivant. Bare: In HSE06's charge +2 every held start rebonded, so that the defect left the site at which it was made, or spread into the glass. A level to a charge that stayed includes that rearrangement, which needn't be undone when the carrier returns. With the passivant: In HSE06's charge +1 the stack has rebonded well beyond the defect, and an atom over 5 Å away has moved by over 1 Å. Its energy and levels include that rearrangement.", "HSE06": -3.75, "HISS": -3.85, "r²SCAN": -4.17}]}]}